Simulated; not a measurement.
{"formula": "Ca2CoNi3Ge4", "space_group": "P-4m2", "property": "magnetic moments under pressure", "method": {"name": "r²SCAN, from cells of slightly less and more volume with the shape and atoms relaxed, at 0 K", "program": "dft", "known_error": "In our tests of r²SCAN on three strongly magnetic metals, the net moment's fall with pressure was within 12% of the measured one in two of them, but three times too small in YFe₂, and in 29 crystals whose d ln m/d ln V was 1 or more, another meta-GGA found no magnetic order in half, and typically differed by a factor of two in the rest."}, "notes": ["The remaining notes are on the crystal's structure and ground state.", "r²SCAN puts the magnetic metals Cr, Fe and Co too low in energy beside many of their compounds, so one that has been made can seem unstable, most of all where that element is among its competing phases.", "r²SCAN can give a metal moments that are too large, or that the real one lacks, and can choose the wrong order."], "structure": {"cell": {"a": 4.061, "c": 9.764}, "sites": [["Ca", "2g", 0, 0.5, 0.2488], ["Co", "1a", 0, 0, 0], ["Ni", "1b", 0.5, 0.5, 0], ["Ni", "2g", 0, 0.5, 0.6278], ["Ge", "1c", 0.5, 0.5, 0.5], ["Ge", "1d", 0, 0, 0.5], ["Ge", "2g", 0, 0.5, 0.8744]], "relaxed_in": "r²SCAN", "starting_structure": "a calculated one from the Alexandria database"}, "values": {"log_moment_slope_with_log_volume": 1.94, "hydrostatic_bulk_modulus_GPa": 103}, "ground_state": {"method": "r²SCAN", "program": "dft", "energy_above_hull_meV_per_atom": 29, "magnetic_order": "antiferromagnetic"}, "notes_on_the_results": {"notes": ["With 2% less and more volume (steps of 0.02 in ln V), and the shape and atoms relaxed, in the same magnetic order, the pressure changes by +2.17 and −1.97 GPa, which is a bulk modulus of 103 GPa. Each 1% of volume changes a by 0.38% and c by 0.24%.", "The integral of the spin density's size, which is 0.17 μB per atom, changes by −4.00% when squeezed and by +3.78% when stretched, so d ln m/d ln V is 1.94.", "The remaining notes are on the crystal's structure and ground state.", "The crystal lies 29 meV per atom above another structure of this formula, one from our own calculations in space group P-4m2 too but with its atoms arranged differently."]}, "run_times": {"this_property": ["r²SCAN relaxation in a fixed cell, 5 runs (20 atoms, 288 k-points, spin-polarised): from 51 s (1 step) to 2.2 min (4 steps) on 16 vCPUs (Intel Xeon), summing to 6.9 min."]}}